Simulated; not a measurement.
{"formula": "AgScSnTe3", "space_group": "P2_1/m", "property": "electric field gradients and quadrupole couplings", "method": {"name": "r²SCAN+rVV10", "program": "dft", "known_error": "In our tests on 74 crystals, 83 quadrupole couplings of various elements lay typically 10% from the measured ones, and within 25% four times in five, though small ones can be far off."}, "notes": ["The gradients are for atoms at rest. Vzz is the tensor's principal value of largest size. A coupling is the size of eQVzz/h, for the isotope's tabulated quadrupole moment Q (Stone, IAEA, INDC(NDS)-0833, 2021). A site's number counts its element's sites in the structure's order.", "Spin–orbit coupling is left out, which can move the gradients at and beside Sn and Te. In our tests it moved some heavy elements' by next to nothing, and Bi's in Bi₂Se₃ by over half.", "The remaining notes are on the crystal's structure and ground state.", "r²SCAN+rVV10 puts Cu's and Ag's filled d levels too high, so such a compound's gap is typically 0.6 to 1.1 eV too narrow, and can close.", "With spin–orbit coupling a gap in r²SCAN+rVV10 is usually too narrow, so it needn't be nearer the real one than the gap without."], "structure": {"cell": {"a": 8.462, "b": 4.213, "c": 9.725, "beta": 104.8}, "sites": [["Ag", "2e", 0.0829, 0.25, 0.0854], ["Sc", "2e", 0.6811, 0.25, 0.6724], ["Sn", "2e", 0.2055, 0.25, 0.7554], ["Te", "2e", 0.0932, 0.25, 0.3714], ["Te", "2e", 0.5694, 0.25, 0.3566], ["Te", "2e", 0.7211, 0.25, 0.9815]], "relaxed_in": "r²SCAN+rVV10", "starting_structure": "a calculated one from the Alexandria database"}, "values": {"sites": {"Ag": {"Vzz_1e21_V_per_m2": 1.27, "asymmetry": 0.73}, "Sc": {"Vzz_1e21_V_per_m2": -0.92, "asymmetry": 0.62, "Vzz_axis": "at 30° to its shortest bond (to Te)", "isotope": "45Sc", "quadrupole_coupling_size_MHz": 4.9, "highest_NQR_line_MHz": 1.01}, "Sn": {"Vzz_1e21_V_per_m2": -5.94, "asymmetry": 0.29}, "Te1": {"Vzz_1e21_V_per_m2": 9.34, "asymmetry": 0.0}, "Te2": {"Vzz_1e21_V_per_m2": -11.1, "asymmetry": 0.3}, "Te3": {"Vzz_1e21_V_per_m2": 9.8, "asymmetry": 0.77}}}, "ground_state": {"method": "r²SCAN+rVV10", "program": "dft", "energy_above_hull_meV_per_atom": 51, "magnetic_order": "none"}, "run_times": {"this_property": ["r²SCAN+rVV10 single point with electric field gradients (12 atoms, 120 k-points): 12 s on 16 vCPUs (AMD EPYC)."]}}